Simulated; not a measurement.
{"formula": "Ca2CuIrO6", "space_group": "P2_1/c", "property": "band gap", "method": {"name": "HSE06, without phonons or spin–orbit coupling", "program": "dft", "known_error": "In our tests on 44 magnetic insulators of 3d metals, HSE06 missed the measured gap, mostly an edge of absorption, by 0.7 eV on average, and was usually too wide."}, "notes": ["HSE06 with spin–orbit coupling isn't set up here for magnets.", "Spin–orbit coupling, which is left out, may change this gap.", "Coordinates of k are in the reciprocal axes of the conventional cell.", "The remaining notes are on the crystal's structure and ground state.", "Without a U, r²SCAN can turn an insulating oxide or halide with moments into a metal.", "The magnetic orders were compared without spin–orbit coupling, which is strong on Ir, and can change which is lowest.", "r²SCAN can give a metal moments that are too large, or that the real one lacks, and can choose the wrong order."], "caution": "Some of these results are doubtful; see the notes after them.", "values": {"band_gap_eV": 1.24, "gap_type": "indirect", "valence_top_at": "zone-boundary point k = (0.5, 0, −0.5)", "conduction_bottom_at": "zone-boundary point k = (0.5, 0.5, −1)", "least_direct_gap_eV": 1.44, "least_direct_gap_at": "zone-boundary point k = (0.5, 0, −1)", "band_gap_with_spin_orbit_eV": null}, "structure": {"cell": {"a": 5.405, "b": 5.649, "c": 9.205, "beta": 126.04}, "sites": [["Ca", "4e", 0.2628, 0.0635, 0.7493], ["Cu", "2a", 0, 0, 0], ["Ir", "2d", 0.5, 0, 0.5], ["O", "4e", 0.1517, 0.032, 0.2497], ["O", "4e", 0.2564, 0.6892, 0.0479], ["O", "4e", 0.3669, 0.2137, 0.0517]], "relaxed_in": "r²SCAN", "starting_structure": "a calculated one from the Materials Project"}, "ground_state": {"method": "r²SCAN", "program": "dft", "energy_above_hull_meV_per_atom": 28, "band_gap_eV": 0.0, "band_gap_with_spin_orbit_eV": 0.0, "magnetic_order": "antiferromagnetic"}, "notes_on_the_results": {"notes": ["HSE06 can hold up moments and open a false gap in a compound of a 4d or 5d metal that is really a metal, as many ruthenates and molybdates are.", "The structure was relaxed as a metal's, since r²SCAN leaves it no gap.", "The remaining notes are on the crystal's structure and ground state.", "Against the structure on which the magnetic orders were first compared, the lowest one's relaxation strains the crystal by up to 1.5%."]}, "run_times": {"this_property": ["HSE06 single point with band energies (20 atoms, 64 k-points, bands at 2 k-points, spin-polarised): 2.2 min on 16 vCPUs (AMD EPYC)."]}}